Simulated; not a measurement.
{"formula": "Nb3V4Sn2", "space_group": "P-3m1", "property": "plasma frequency and Fermi velocity", "method": {"name": "r²SCAN", "program": "The DFT code and BoltzTraP2 26.3.1", "known_error": "In our tests on 28 metals, its plasma frequencies missed the measured ones by 13% in the median and were mostly too high, most of all in the magnets Fe and FeSn, at 1.7 and 2.6 times the measured."}, "notes": ["BoltzTraP2 interpolated the bands from 192 irreducible k-points. The sums over the Fermi surface are at 300 K, without spin–orbit coupling. The plasma frequency is Drude's, unscreened. All electrons are taken to have one mean free path λ, which isn't calculated. Correlations that make electrons heavier are left out.", "These are the figures of the magnetic order that is given, and can change much with that order.", "The remaining notes are on the crystal's structure and ground state.", "r²SCAN can give a metal moments that are too large, or that the real one lacks, and can choose the wrong order.", "r²SCAN's large moments on V made several metals' volumes over 5% too large in our tests."], "structure": {"cell": {"a": 4.55, "c": 8.469}, "sites": [["Nb", "1a", 0, 0, 0], ["Nb", "2d", "1/3", "2/3", 0.4307], ["V", "2c", 0, 0, 0.3388], ["V", "2d", "1/3", "2/3", 0.1027], ["Sn", "2d", "1/3", "2/3", 0.7727]], "relaxed_in": "r²SCAN", "starting_structure": "a calculated one from the Alexandria database"}, "values": {"plasma_frequency_eV": 1.5, "rms_fermi_velocity_1e5_m_per_s": 1.85, "resistivity_times_mean_free_path_1e-16_ohm_m2": 42.6, "lowest_plasma_frequency_eV": 1.28, "highest_plasma_frequency_eV": 1.6, "resistivity_times_mean_free_path_along_best_axis_1e-16_ohm_m2": 38.9, "resistivity_times_mean_free_path_along_worst_axis_1e-16_ohm_m2": 52.4}, "ground_state": {"method": "r²SCAN", "program": "dft", "energy_above_hull_meV_per_atom": 29, "magnetic_order": "antiferromagnetic"}, "notes_on_the_results": {"notes": ["The plasma frequency is 1.60 eV in the ab plane and 1.28 along c, with a root mean square of 1.50. On their own k-mesh, these sums have 0.43 states per eV and atom at the Fermi level.", "The resistivity times λ is 38.9 × 10⁻¹⁶ Ω m² in the ab plane and 52.4 along c, with a harmonic mean of 42.6."]}, "run_times": {"this_property": ["r²SCAN single point with band energies, 3 runs (9 atoms, 726 k-points, spin-polarised): from 27 s (bands at 69 k-points) to 77 s (bands at 320 k-points) on 16 vCPUs (Intel Xeon), summing to 2.3 min.", "BoltzTraP2, band interpolation and Boltzmann transport, 2 runs (9 atoms, 12 bands): 4 s (69 irreducible k-points) and 4 s (192 irreducible k-points) on 4 vCPUs (AMD EPYC).", "Together these used 38 vCPU-minutes."]}}